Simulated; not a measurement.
{"material": "amorphous Hf₅₁Zr₂₉Y₁₂Ti₈ oxide", "nominal_atomic_percent": {"Hf": 17.35, "O": 65.99, "Ti": 2.72, "Y": 4.08, "Zr": 9.86}, "how_its_cells_were_made": "The learned potential PET-MAD-S 1.6 cooled 6 melts of about 101 atoms (starting temperature 4300 to 4500 K) at 95 to 99 K/ps, with its pressure corrected to DFT's, to 45% of their starting temperature, and then to 300 K in a few ps. VASP, in r²SCAN+rVV10 without spin, then relaxed each glass's atoms and volume at 0 K. Springs kept the hot anions from pairing. So fast a quench leaves more disorder than a real glass has, and the composition may really crystallise or unmix.", "cell": "Number 5 of 6. One cell's values scatter about the glass's.", "atoms_in_the_cell": {"Hf": 17, "O": 66, "Ti": 3, "Y": 4, "Zr": 10}, "structure": {"method": "A learned potential's quench, last relaxed in r²SCAN+rVV10 by our DFT code.", "cubic_cell_side_angstrom": 10.646, "positions_angstrom": {"Hf": [[1.72, 4.0, 8.54], [4.95, 5.34, 6.55], [9.6, 5.23, 6.72], [5.67, 9.83, 10.44], [1.0, 8.83, 10.25], [7.04, 7.0, 8.86], [2.41, 5.53, 1.51], [7.59, 2.28, 1.63], [9.58, 5.27, 3.23], [3.78, 6.85, 9.52], [1.99, 6.79, 6.71], [8.78, 10.41, 9.36], [4.28, 9.52, 5.36], [10.3, 2.1, 6.47], [10.08, 5.53, 10.45], [6.21, 10.36, 2.95], [4.01, 2.38, 2.33]], "O": [[10.24, 3.86, 5.19], [0.67, 4.74, 2.45], [9.34, 9.15, 5.0], [8.1, 3.85, 6.93], [5.26, 8.14, 9.26], [0.3, 0.27, 6.96], [4.11, 2.42, 0.29], [5.25, 3.34, 6.19], [7.82, 8.68, 10.01], [0.64, 5.8, 7.83], [5.35, 8.9, 1.68], [4.3, 0.5, 3.2], [8.55, 1.51, 10.56], [5.61, 5.47, 8.63], [10.37, 3.58, 8.01], [4.08, 5.26, 0.13], [0.68, 6.2, 5.17], [8.59, 1.47, 5.53], [1.65, 10.62, 9.48], [8.01, 4.0, 2.88], [0.93, 8.5, 6.17], [8.64, 5.51, 9.01], [5.99, 8.89, 4.49], [8.2, 9.81, 7.37], [3.21, 5.57, 5.55], [4.47, 6.43, 2.37], [3.01, 9.01, 3.79], [3.47, 0.6, 7.95], [8.55, 5.64, 4.98], [10.42, 7.46, 0.32], [6.96, 3.78, 0.26], [0.42, 1.4, 4.57], [1.8, 3.0, 6.64], [2.13, 8.0, 8.71], [6.32, 0.7, 1.16], [6.17, 7.07, 6.84], [1.48, 5.23, 10.33], [6.49, 2.68, 8.63], [8.85, 5.68, 1.33], [7.22, 1.39, 3.53], [9.53, 1.75, 2.3], [3.18, 5.61, 8.02], [6.7, 6.55, 0.22], [8.76, 7.21, 6.96], [3.1, 2.34, 4.39], [0.48, 9.89, 3.14], [3.51, 8.31, 6.65], [3.9, 10.54, 10.52], [6.02, 5.49, 4.87], [9.83, 7.27, 3.1], [2.67, 0.14, 5.68], [8.13, 9.75, 2.65], [9.89, 3.53, 0.04], [6.7, 0.15, 9.1], [1.96, 7.07, 2.73], [2.87, 7.78, 0.53], [1.87, 1.49, 1.88], [10.26, 10.31, 0.29], [7.2, 6.84, 2.98], [5.7, 3.37, 2.46], [9.0, 1.49, 8.14], [10.37, 9.03, 8.64], [1.51, 2.45, 9.87], [3.1, 4.11, 2.62], [5.23, 0.56, 5.96], [3.63, 3.02, 8.47]], "Ti": [[9.61, 8.88, 6.8], [3.74, 8.01, 2.26], [3.07, 1.28, 9.65]], "Y": [[8.45, 7.94, 1.44], [6.97, 1.05, 7.14], [1.76, 4.14, 4.49], [7.21, 3.5, 4.87]], "Zr": [[0.12, 1.68, 0.67], [0.69, 8.06, 4.03], [6.44, 5.39, 1.82], [9.29, 0.38, 3.87], [1.89, 9.92, 7.51], [2.0, 0.49, 3.7], [7.2, 7.17, 5.06], [5.19, 3.71, 9.75], [8.42, 3.2, 9.11], [3.68, 2.01, 6.38]]}}, "density": {"method": "The volume that VASP's r²SCAN+rVV10 gave after the learned potential's quench.", "known_error": "It was 4% from the measured density (root mean square) in 45 oxide glasses and dense films.", "g_per_cm3": 7.57}, "thermal_conductivity": {"method": "Calculated by the harmonic theory of Allen and Feldman, in r²SCAN+rVV10 without spin, by our plane-wave PAW DFT code. That relaxed the cell's atoms again at its volume, to 0.003 eV/Å, and found its force constants by perturbation theory, at 500 eV and Γ. They were interpolated to 4×4×4 wavevectors, with the long-ranged forces of the Born charges. A mode's diffusivity sums its couplings to the others by the heat flux, and we gave that sum's delta function a Gaussian's standard deviation of 1.1 meV, which is four spacings of the lower half of the modes. The modes have Bose–Einstein statistics, and the structure is frozen at every temperature. Anharmonicity, the long free paths of sound waves, any electrons' heat and a film's interfaces are left out.", "known_error": "It usually reads low, and it failed its check on films. For about 55 bulk oxide glasses at room temperature, it gave a median 0.8 of the measured value, and 0.65 to 1.1 for eight in ten. About a quarter of those were measured as diffusivities, which we multiplied by our own heat capacities. For 19 oxide and nitride films the median was 0.8 too, but that range was 0.5 to 1.6, and it predicted the changes between one laboratory's films no better than assuming none. In–Zn and In–Ga–Zn oxides read 0.45 to 0.75, and no oxide of Hf or Zr could be checked. Other temperatures are nearly unchecked, and the cold values can be much lower still, as Si₃N₄'s was at 100 K.", "at_300_k_w_per_m_k": 0.947, "along_x_y_and_z_at_300_k_w_per_m_k": [0.945, 0.971, 0.925], "by_temperature_w_per_m_k": {"100 K": 0.447, "150 K": 0.636, "200 K": 0.776, "250 K": 0.876, "300 K": 0.947, "400 K": 1.03, "500 K": 1.08, "600 K": 1.11}}, "dielectric_response": {"method": "Perturbation theory in r²SCAN+rVV10 by our DFT code, on a shifted 2×2×2 mesh, with the ions' part from the harmonic modes at Γ. One soft mode can dominate that part in a cell.", "known_error": "These weren't themselves checked against measurements. In 356 oxide cells both constants were a median 2% above those of a method in VASP, whose static constant erred by about 25% against measured oxides. That one was 1.6 to 1.8 times too high for five of nine films with much La or Zr, and only 0.4 to 0.6 of the four highest measured constants, those of Nb₂O₅, SrTa₂O₆, LaLuO₃ and a bismuth borate.", "electronic_dielectric_constant": 4.67, "static_dielectric_constant": 24.1, "mean_born_charges_e": {"Hf": 5.04, "O": -2.55, "Ti": 4.76, "Y": 4.05, "Zr": 5.21}}, "run_times": ["r²SCAN+rVV10 relaxation, perturbation theory with a field and Allen–Feldman sums in our DFT code (100 atoms): 736 s on 16 vCPUs (AMD EPYC)."]}